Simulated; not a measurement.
{"series": "Responses to fields and strains: Hf0.5Zr0.5O2 with 2 X on cation sites and 1 anion vacancy, in a cell of 32 formula units, as a (001) film at -2% strain", "what_changes": "the element X", "about": "These values are gathered from the members' own records, and the series may have further members that aren't given here. A pair of members is compared in the methods that have both. The methods disagree on it if two put it in opposite orders, each by more than any stated margin, and it's otherwise too close to tell if one is within that margin. Signs are counted likewise. A percentage is null where the mean size is within the margin. Agreement between methods doesn't show that they're right.", "quantities": [{"quantity": "the polar phase's static permittivity normal to the film", "methods_and_checks": ["DFT, for one domain at 0 K, from structures that the learned potential PET-MAD proposed. Each functional has its own relaxations. Against measurements, the static permittivity of stress-free cells in r²SCAN+rVV10 had errors of −31 to +145% (8 values) in HfO2 and its alloys and −11 to +27% (6 values) in ZrO2 and its alloys."], "members": [{"member": "Al", "r²SCAN+rVV10": 27.7, "r²SCAN": 29.5, "PBEsol": 28.4, "LDA": 27.2}, {"member": "Y", "r²SCAN+rVV10": 24.2, "r²SCAN": 24.6, "PBEsol": 25.1, "LDA": 24.3}, {"member": "La", "r²SCAN+rVV10": 32.9, "r²SCAN": 27.7, "PBEsol": 27.1, "LDA": 26.0}, {"member": "Gd", "r²SCAN+rVV10": 24.6, "r²SCAN": 25.0, "PBEsol": 25.4, "LDA": 24.6}, {"member": "Ga", "r²SCAN+rVV10": 27.2, "r²SCAN": 27.7, "PBEsol": 28.8, "LDA": 27.4}, {"member": "Sc", "r²SCAN+rVV10": 23.8, "r²SCAN": 24.2, "PBEsol": 24.7, "LDA": 23.8}, {"member": "Er", "r²SCAN+rVV10": 24.0, "r²SCAN": 24.4, "PBEsol": 24.9, "LDA": 24.1}, {"member": "Lu", "r²SCAN+rVV10": 23.6, "r²SCAN": 24.0, "PBEsol": 24.4, "LDA": 23.6}], "agreement": {"margin": 0.3, "all methods": {"on_each_member's_sign": {"agree": 8, "disagree": 0}, "on_each_pair's_order": {"agree": 21, "disagree": 3, "too_close_to_tell": 4}}, "r²SCAN against r²SCAN+rVV10": {"on_each_member's_sign": {"agree": 8, "disagree": 0}, "on_each_pair's_order": {"agree": 23, "disagree": 1, "too_close_to_tell": 4}, "mean_difference": -0.113, "mean_absolute_difference_as_percent_of_the_mean_size": 4.6, "mean_absolute_difference_in_changes_between_members_as_percent_of_their_mean_size": 52.3}, "PBEsol against r²SCAN+rVV10": {"on_each_member's_sign": {"agree": 8, "disagree": 0}, "on_each_pair's_order": {"agree": 21, "disagree": 3, "too_close_to_tell": 4}, "mean_difference": 0.1, "mean_absolute_difference_as_percent_of_the_mean_size": 6.0, "mean_absolute_difference_in_changes_between_members_as_percent_of_their_mean_size": 56.2}, "LDA against r²SCAN+rVV10": {"on_each_member's_sign": {"agree": 8, "disagree": 0}, "on_each_pair's_order": {"agree": 21, "disagree": 2, "too_close_to_tell": 5}, "mean_difference": -0.875, "mean_absolute_difference_as_percent_of_the_mean_size": 3.8, "mean_absolute_difference_in_changes_between_members_as_percent_of_their_mean_size": 56.0}}}, {"quantity": "the polar phase's e33, in C/m²", "methods_and_checks": ["DFT, for one domain at 0 K, from structures that the learned potential PET-MAD proposed. Each functional has its own relaxations. Signs are for an axis along the polarisation, as counted from the fluorite structure. This quantity wasn't checked against measurements in HfO2 or ZrO2."], "members": [{"member": "Al", "r²SCAN+rVV10": -0.63, "r²SCAN": -0.67, "PBEsol": -0.46, "LDA": -0.59}, {"member": "Y", "r²SCAN+rVV10": -0.91, "r²SCAN": -0.68, "PBEsol": -0.79, "LDA": -1.05}, {"member": "La", "r²SCAN+rVV10": 0.0, "r²SCAN": -0.63, "PBEsol": -0.92, "LDA": -1.23}, {"member": "Gd", "r²SCAN+rVV10": -1.04, "r²SCAN": -0.8, "PBEsol": -0.9, "LDA": -1.19}, {"member": "Ga", "r²SCAN+rVV10": -0.47, "r²SCAN": -0.36, "PBEsol": -0.34, "LDA": -0.55}, {"member": "Sc", "r²SCAN+rVV10": -0.7, "r²SCAN": -0.52, "PBEsol": -0.64, "LDA": -0.85}, {"member": "Er", "r²SCAN+rVV10": -0.89, "r²SCAN": -0.66, "PBEsol": -0.77, "LDA": -1.01}, {"member": "Lu", "r²SCAN+rVV10": -0.79, "r²SCAN": -0.59, "PBEsol": -0.71, "LDA": -0.93}], "agreement": {"margin": 0.015, "all methods": {"on_each_member's_sign": {"agree": 7, "disagree": 0, "too_close_to_tell": 1}, "on_each_pair's_order": {"agree": 17, "disagree": 9, "too_close_to_tell": 2}}, "r²SCAN against r²SCAN+rVV10": {"on_each_member's_sign": {"agree": 7, "disagree": 0, "too_close_to_tell": 1}, "on_each_pair's_order": {"agree": 21, "disagree": 5, "too_close_to_tell": 2}, "mean_difference": 0.065, "mean_absolute_difference_as_percent_of_the_mean_size": 34.3, "mean_absolute_difference_in_changes_between_members_as_percent_of_their_mean_size": 75.6}, "PBEsol against r²SCAN+rVV10": {"on_each_member's_sign": {"agree": 7, "disagree": 0, "too_close_to_tell": 1}, "on_each_pair's_order": {"agree": 21, "disagree": 7}, "mean_difference": -0.0125, "mean_absolute_difference_as_percent_of_the_mean_size": 32.0, "mean_absolute_difference_in_changes_between_members_as_percent_of_their_mean_size": 79.0}, "LDA against r²SCAN+rVV10": {"on_each_member's_sign": {"agree": 7, "disagree": 0, "too_close_to_tell": 1}, "on_each_pair's_order": {"agree": 21, "disagree": 7}, "mean_difference": -0.246, "mean_absolute_difference_as_percent_of_the_mean_size": 37.8, "mean_absolute_difference_in_changes_between_members_as_percent_of_their_mean_size": 90.1}}}, {"quantity": "the polar phase's d33 with its plane clamped, in pm/V", "methods_and_checks": ["DFT, for one domain at 0 K, from structures that the learned potential PET-MAD proposed. Each functional has its own relaxations. Signs are for an axis along the polarisation, as counted from the fluorite structure. This quantity wasn't checked against measurements in HfO2 or ZrO2."], "members": [{"member": "Al", "r²SCAN+rVV10": -1.54, "r²SCAN": -1.89, "PBEsol": -1.15, "LDA": -1.36}, {"member": "Y", "r²SCAN+rVV10": -2.25, "r²SCAN": -1.68, "PBEsol": -2.04, "LDA": -2.56}, {"member": "La", "r²SCAN+rVV10": 0.9, "r²SCAN": -1.74, "PBEsol": -2.58, "LDA": -3.27}, {"member": "Gd", "r²SCAN+rVV10": -2.69, "r²SCAN": -2.03, "PBEsol": -2.39, "LDA": -3.01}, {"member": "Ga", "r²SCAN+rVV10": -1.1, "r²SCAN": -0.84, "PBEsol": -0.82, "LDA": -1.27}, {"member": "Sc", "r²SCAN+rVV10": -1.66, "r²SCAN": -1.22, "PBEsol": -1.58, "LDA": -1.99}, {"member": "Er", "r²SCAN+rVV10": -2.18, "r²SCAN": -1.62, "PBEsol": -1.97, "LDA": -2.46}, {"member": "Lu", "r²SCAN+rVV10": -1.92, "r²SCAN": -1.43, "PBEsol": -1.78, "LDA": -2.23}], "agreement": {"margin": 0.05, "all methods": {"on_each_member's_sign": {"agree": 7, "disagree": 1}, "on_each_pair's_order": {"agree": 17, "disagree": 11}}, "r²SCAN against r²SCAN+rVV10": {"on_each_member's_sign": {"agree": 7, "disagree": 1}, "on_each_pair's_order": {"agree": 19, "disagree": 9}, "mean_difference": -0.00125, "mean_absolute_difference_as_percent_of_the_mean_size": 41.9, "mean_absolute_difference_in_changes_between_members_as_percent_of_their_mean_size": 86.7}, "PBEsol against r²SCAN+rVV10": {"on_each_member's_sign": {"agree": 7, "disagree": 1}, "on_each_pair's_order": {"agree": 21, "disagree": 7}, "mean_difference": -0.234, "mean_absolute_difference_as_percent_of_the_mean_size": 35.7, "mean_absolute_difference_in_changes_between_members_as_percent_of_their_mean_size": 86.5}, "LDA against r²SCAN+rVV10": {"on_each_member's_sign": {"agree": 7, "disagree": 1}, "on_each_pair's_order": {"agree": 21, "disagree": 7}, "mean_difference": -0.714, "mean_absolute_difference_as_percent_of_the_mean_size": 42.6, "mean_absolute_difference_in_changes_between_members_as_percent_of_their_mean_size": 94.9}}}, {"quantity": "the tetragonal phase's static permittivity normal to the film, with its fourfold axis in the film's plane", "methods_and_checks": ["DFT, for one domain at 0 K, from structures that the learned potential PET-MAD proposed. Each functional has its own relaxations. Against measurements, the static permittivity of stress-free cells in r²SCAN+rVV10 had errors of −31 to +145% (8 values) in HfO2 and its alloys and −11 to +27% (6 values) in ZrO2 and its alloys."], "members": [{"member": "Al", "r²SCAN+rVV10": 54.3, "r²SCAN": 101.6, "PBEsol": 54.9, "LDA": 42.4}, {"member": "Y", "r²SCAN+rVV10": 44.6, "r²SCAN": 51.2, "PBEsol": 47.3, "LDA": 39.0}, {"member": "La", "r²SCAN+rVV10": 54.8, "r²SCAN": 67.2, "PBEsol": 57.1, "LDA": 49.7}, {"member": "Sc", "r²SCAN+rVV10": 54.5, "r²SCAN": 63.5, "PBEsol": 59.3, "LDA": 47.3}, {"member": "Er", "r²SCAN+rVV10": 45.0, "r²SCAN": 51.7, "PBEsol": 48.0, "LDA": 39.6}, {"member": "Lu", "r²SCAN+rVV10": 46.4, "r²SCAN": 53.1, "PBEsol": 49.9, "LDA": 41.0}], "agreement": {"margin": 0.5, "all methods": {"on_each_member's_sign": {"agree": 6, "disagree": 0}, "on_each_pair's_order": {"agree": 11, "disagree": 3, "too_close_to_tell": 1}}, "r²SCAN against r²SCAN+rVV10": {"on_each_member's_sign": {"agree": 6, "disagree": 0}, "on_each_pair's_order": {"agree": 11, "disagree": 0, "too_close_to_tell": 4}, "mean_difference": 14.8, "mean_absolute_difference_as_percent_of_the_mean_size": 29.6, "mean_absolute_difference_in_changes_between_members_as_percent_of_their_mean_size": 255.0}, "PBEsol against r²SCAN+rVV10": {"on_each_member's_sign": {"agree": 6, "disagree": 0}, "on_each_pair's_order": {"agree": 11, "disagree": 0, "too_close_to_tell": 4}, "mean_difference": 2.82, "mean_absolute_difference_as_percent_of_the_mean_size": 5.6, "mean_absolute_difference_in_changes_between_members_as_percent_of_their_mean_size": 28.5}, "LDA against r²SCAN+rVV10": {"on_each_member's_sign": {"agree": 6, "disagree": 0}, "on_each_pair's_order": {"agree": 11, "disagree": 0, "too_close_to_tell": 4}, "mean_difference": -6.77, "mean_absolute_difference_as_percent_of_the_mean_size": 13.6, "mean_absolute_difference_in_changes_between_members_as_percent_of_their_mean_size": 45.3}}}, {"quantity": "the monoclinic phase's static permittivity normal to the film, with its long axis (when stress-free) along the film's normal and its twofold axis in the film's plane", "methods_and_checks": ["DFT, for one domain at 0 K, from structures that the learned potential PET-MAD proposed. Each functional has its own relaxations. Against measurements, the static permittivity of stress-free cells in r²SCAN+rVV10 had errors of −31 to +145% (8 values) in HfO2 and its alloys and −11 to +27% (6 values) in ZrO2 and its alloys."], "members": [{"member": "Al", "r²SCAN+rVV10": 15.7, "r²SCAN": 15.9, "PBEsol": 17.0, "LDA": 15.6}, {"member": "Y", "r²SCAN+rVV10": 15.2, "r²SCAN": 15.5, "PBEsol": 15.8, "LDA": 15.0}, {"member": "La", "r²SCAN+rVV10": 16.3, "r²SCAN": 16.5, "PBEsol": 16.7, "LDA": 15.9}, {"member": "Gd", "r²SCAN+rVV10": 15.3, "r²SCAN": 15.6, "PBEsol": 15.9, "LDA": 15.1}, {"member": "Ga", "r²SCAN+rVV10": 15.6, "r²SCAN": 16.0, "PBEsol": 16.2, "LDA": 15.4}, {"member": "Sc", "r²SCAN+rVV10": 15.2, "r²SCAN": 15.5, "PBEsol": 15.8, "LDA": 15.0}, {"member": "Er", "r²SCAN+rVV10": 15.1, "r²SCAN": 15.4, "PBEsol": 15.7, "LDA": 15.0}, {"member": "Lu", "r²SCAN+rVV10": 15.1, "r²SCAN": 15.4, "PBEsol": 15.7, "LDA": 14.9}], "agreement": {"margin": 0.2, "all methods": {"on_each_member's_sign": {"agree": 8, "disagree": 0}, "on_each_pair's_order": {"agree": 16, "disagree": 1, "too_close_to_tell": 11}}, "r²SCAN against r²SCAN+rVV10": {"on_each_member's_sign": {"agree": 8, "disagree": 0}, "on_each_pair's_order": {"agree": 17, "disagree": 0, "too_close_to_tell": 11}, "mean_difference": 0.288, "mean_absolute_difference_as_percent_of_the_mean_size": 1.9, "mean_absolute_difference_in_changes_between_members_as_percent_of_their_mean_size": 15.0}, "PBEsol against r²SCAN+rVV10": {"on_each_member's_sign": {"agree": 8, "disagree": 0}, "on_each_pair's_order": {"agree": 16, "disagree": 1, "too_close_to_tell": 11}, "mean_difference": 0.663, "mean_absolute_difference_as_percent_of_the_mean_size": 4.3, "mean_absolute_difference_in_changes_between_members_as_percent_of_their_mean_size": 49.6}, "LDA against r²SCAN+rVV10": {"on_each_member's_sign": {"agree": 8, "disagree": 0}, "on_each_pair's_order": {"agree": 17, "disagree": 0, "too_close_to_tell": 11}, "mean_difference": -0.2, "mean_absolute_difference_as_percent_of_the_mean_size": 1.3, "mean_absolute_difference_in_changes_between_members_as_percent_of_their_mean_size": 20.5}}}, {"quantity": "the tetragonal phase's static permittivity normal to the film, with its fourfold axis along the film's normal", "methods_and_checks": ["DFT, for one domain at 0 K, from structures that the learned potential PET-MAD proposed. Each functional has its own relaxations. Against measurements, the static permittivity of stress-free cells in r²SCAN+rVV10 had errors of −31 to +145% (8 values) in HfO2 and its alloys and −11 to +27% (6 values) in ZrO2 and its alloys."], "members": [{"member": "Gd", "note": "In r²SCAN the tetragonal cell has distorted with the cell's own period, and only 57% of the Hf and Zr that could have eight bonds keep them. That can halve its permittivity. The other methods are in a less distorted form.", "r²SCAN+rVV10": 21.2, "r²SCAN": 21.0, "PBEsol": 22.7}, {"member": "Ga", "note": "In r²SCAN+rVV10, r²SCAN and PBEsol the tetragonal cell has distorted with the cell's own period, and only 38 to 53% of the Hf and Zr that could have eight bonds keep them. That can halve its permittivity. The other methods are in a less distorted form.", "r²SCAN+rVV10": 18.8, "r²SCAN": 19.0, "PBEsol": 20.2, "LDA": 19.4}], "agreement": {"margin": 0.2, "all methods": {"on_each_member's_sign": {"agree": 2, "disagree": 0}, "on_each_pair's_order": {"agree": 1, "disagree": 0}}, "r²SCAN against r²SCAN+rVV10": {"on_each_member's_sign": {"agree": 2, "disagree": 0}, "on_each_pair's_order": {"agree": 1, "disagree": 0}, "mean_difference": 0.0, "mean_absolute_difference_as_percent_of_the_mean_size": 1.0, "mean_absolute_difference_in_changes_between_members_as_percent_of_their_mean_size": 16.7}, "PBEsol against r²SCAN+rVV10": {"on_each_member's_sign": {"agree": 2, "disagree": 0}, "on_each_pair's_order": {"agree": 1, "disagree": 0}, "mean_difference": 1.45, "mean_absolute_difference_as_percent_of_the_mean_size": 7.2, "mean_absolute_difference_in_changes_between_members_as_percent_of_their_mean_size": 4.2}}}]}